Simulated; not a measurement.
{"formula": "Ta2Au", "space_group": "I4/mmm", "property": "Mössbauer parameters", "of": {"nucleus": "197Au"}, "method": {"name": "r²SCAN", "program": "dft", "known_error": "Those of linear gold(I) were 11 to 38% too small, and those of square-planar gold(III) up to 1.9 mm/s off, most of all where the measured one is near zero."}, "notes": ["Spin–orbit coupling is left out, which can move the gradients at and beside Ta and Au. In our tests it moved some heavy elements' by next to nothing, and Bi's in Bi₂Se₃ by over half.", "The line was fitted to shifts from −1.47 to +2.45 mm/s, so one outside that range may be further off."], "structure": {"cell": {"a": 2.818, "c": 13.269}, "sites": [["Ta", "4e", 0, 0, 0.3348], ["Au", "2a", 0, 0, 0]], "relaxed_in": "r²SCAN", "starting_structure": "a calculated one from the Alexandria database"}, "values": {"sites": {"Au": {"isomer_shift_mm_per_s": null, "quadrupole_splitting_mm_per_s": -2.98, "Vzz_1e21_V_per_m2": -28.1, "asymmetry": 0, "Vzz_axis": "along c"}}}, "ground_state": {"method": "r²SCAN", "program": "dft", "energy_above_hull_meV_per_atom": 42, "magnetic_order": "none"}, "notes_on_the_results": {"notes": ["The parameters are for atoms at rest. Velocities are for the γ ray of 77.3 keV. The splitting has the sign of eQVzz, for the ground level's tabulated quadrupole moment Q of +547 mb (Stone, IAEA, INDC(NDS)-0833, 2021).", "At Au the isomer shift comes out as +3.28 mm/s.", "By Löwdin's projections in the DFT code, Au's d orbitals hold 9.54 electrons, and dxy + dx²−y² − (dxz + dyz)/2 − dz² is +0.04, with z along the axis of Vzz. These counts move charge from anions to cations, so they compare only between sites with like neighbours, and to about 0.03 electron. A positive imbalance makes Vzz more positive, but uneven p orbitals, which aren't counted, often outweigh it.", "The isomer shift is against a source in Pt, from the density at the nucleus by a straight line that is fitted to the measured shifts of 12 sites. It misses those by nearly a fifth of their range, so the shift isn't given as a value.", "The remaining notes are on the crystal's structure and ground state.", "Another structure of this formula, one from OQMD in space group Fmmm, lies 10 meV per atom below the crystal."]}, "run_times": {"this_property": ["r²SCAN single point with electric field gradients (3 atoms, 18,816 k-points): 2.2 min on 4 vCPUs (Intel Xeon).", "r²SCAN single point with electric field gradients on a coarser k-mesh as a check (3 atoms, 8,575 k-points): 59 s on 4 vCPUs (Intel Xeon).", "r²SCAN single point (3 atoms, 4,608 k-points): 29 s on 4 vCPUs (Intel Xeon).", "Together these used 15 vCPU-minutes."]}}